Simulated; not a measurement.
{"formula": "NaTi2(P2O7)2", "space_group": "P1", "property": "relaxed structure and formation energy", "method": {"name": "r²SCAN+U (U = 1.4 eV on Ti)", "program": "dft", "known_error": "On oxides and halides with a U in our tests, it missed measured formation enthalpies by 0.03 eV per atom and volumes by 1% on average. Its competing phases and elements may have used any of our builds. Put on one zero, their energies agreed within 0.13 meV per atom in nine of ten, but about one magnetic run in fifty ended in another state."}, "notes": ["A learned potential took the relaxation's first steps, and DFT finished it. No distortion of lower symmetry was looked for, except any that an order of spins or orbitals brings, so the crystal may be unstable against one.", "The hull is built from a list of measured and predicted phases of these elements, in the same method. Most of those were relaxed by a learned potential and then loosely by DFT, which in a few left the potential's cell as it was.", "The energies of the metals with a U, and of O₂, F₂ and Cl₂, each have a shift that is fitted to measured formation enthalpies.", "A label such as Ti1 counts that element's sites, in the structure's order.", "The formation energy is relative to bcc Na, Ti's fitted energy, black P (measured enthalpies usually start from red P or else from white P, which lies higher) and O₂'s fitted energy.", "Our list of phases has no other structure of this formula, so none was compared.", "In our tests on six oxides and oxyhalides of Ti or V with one d electron, the gap in r²SCAN with a U was 0.1 to 0.7 eV too narrow in three, but about 0.8 too wide in the three whose measured gaps are only 0.1 to 0.2 eV.", "r²SCAN+U can choose the wrong magnetic order, or give one to a crystal that really has none.", "A U can give moments to a compound with one d electron that really has none, as it does the metal SrVO₃, and VO₂, whose ions really pair."], "caution": "Some of these results are doubtful; see the notes after them.", "structure": {"cell": {"a": 4.885, "b": 6.916, "c": 8.134, "alpha": 90.68, "beta": 94.17, "gamma": 105.15}, "sites": [["Na", "1a", -0.0942, 0.0102, -0.026], ["Ti", "1a", 0.0663, 0.0063, 0.4898], ["Ti", "1a", 0.5605, 0.5031, 0.9918], ["P", "1a", 0.0597, 0.3801, 0.2351], ["P", "1a", 0.0657, 0.6355, 0.7478], ["P", "1a", 0.4463, 0.7729, 0.2937], ["P", "1a", 0.6861, 0.2437, 0.6863], ["O", "1a", 0.1545, 0.8103, 0.6347], ["O", "1a", 0.2047, 0.3225, 0.0905], ["O", "1a", 0.2426, 0.9049, 0.3092], ["O", "1a", 0.2831, 0.5517, 0.3445], ["O", "1a", 0.3156, 0.5563, 0.8035], ["O", "1a", 0.4298, 0.1868, 0.562], ["O", "1a", 0.5275, 0.7634, 0.118], ["O", "1a", 0.6167, 0.2531, 0.8645], ["O", "1a", 0.6997, 0.8293, 0.4207], ["O", "1a", 0.8065, 0.4576, 0.1828], ["O", "1a", 0.849, 0.4636, 0.6338], ["O", "1a", 0.8864, 0.108, 0.6739], ["O", "1a", 0.9085, 0.6888, 0.8885], ["O", "1a", 0.9749, 0.2054, 0.349]], "relaxed_in": "r²SCAN+U (U = 1.4 eV on Ti)", "before_relaxation": {"source": "a calculated one from the Materials Project", "space_group": "P1", "cell": {"a": 4.914, "b": 7.087, "c": 8.112, "alpha": 90.84, "beta": 93.8, "gamma": 105.73}, "sites": [["Na", "1a", 0, 0, 0], ["Ti", "1a", 0.0645, 0.007, 0.4919], ["Ti", "1a", 0.5624, 0.5044, 0.9908], ["P", "1a", 0.0537, 0.3824, 0.2355], ["P", "1a", 0.0745, 0.6329, 0.7474], ["P", "1a", 0.4429, 0.7716, 0.2927], ["P", "1a", 0.6867, 0.2439, 0.689], ["O", "1a", 0.1538, 0.8085, 0.6382], ["O", "1a", 0.2073, 0.338, 0.0857], ["O", "1a", 0.244, 0.9047, 0.2995], ["O", "1a", 0.2711, 0.5546, 0.3468], ["O", "1a", 0.3325, 0.5622, 0.8015], ["O", "1a", 0.4317, 0.1875, 0.563], ["O", "1a", 0.5295, 0.7525, 0.1153], ["O", "1a", 0.6062, 0.2633, 0.8676], ["O", "1a", 0.6967, 0.8284, 0.4197], ["O", "1a", 0.7955, 0.4529, 0.1816], ["O", "1a", 0.859, 0.4603, 0.6346], ["O", "1a", 0.883, 0.1087, 0.6827], ["O", "1a", 0.9176, 0.6753, 0.8961], ["O", "1a", 0.9743, 0.2052, 0.343]]}}, "values": {"formation_energy_eV_per_atom": -2.754, "energy_above_hull_meV_per_atom": 0, "band_gap_eV": 0.89, "gap_is_direct": true, "least_direct_gap_eV": 0.89, "density_g_per_cm3": 2.93, "volume_Å3_per_atom": 12.59, "magnetic_order": "ferromagnetic", "kind_of_order_is_decided_in_this_method": false, "net_moment_μB_per_formula_unit": 1.0, "dimensions_of_bonding": 3, "is_polar": true, "nearest_neighbours_Å": {"P–O": 1.51, "Ti–O": 1.92, "Na–O": 2.33}, "neighbours": {"Na": "5 O at 2.33 to 2.59 Å", "Ti1": "6 O at 1.92 to 2.00 Å [TiO₆ octahedron]", "Ti2": "6 O at 1.97 to 2.11 Å [TiO₆ octahedron, angles 86 to 93°]", "P1, P2, P3 and P4": "4 O at 1.51 to 1.60 Å", "O1, O3, O5, O6, O9, O10 and O14": "1 P at 1.51 to 1.53 Å and 1 Ti at 1.92 to 1.97 Å (P–O–Ti 136 to 152°)", "O2, O7, O8, O12 and O13": "1 P at 1.52 to 1.53 Å, 1 Ti at 2.00 to 2.11 Å and 1 Na at 2.33 to 2.59 Å", "O4 and O11": "2 P at 1.60 Å (127 to 129° apart)"}, "shortest_distances_of_other_pairs_Å": {"Na–Ti": 3.48}, "lowest_mixture_of_other_formulas": [{"formula": "NaTi2(PO4)3", "space_group": "R-3c", "share_of_atoms": 0.514, "formation_energy_eV_per_atom": -2.838, "structure_is_from": "the Materials Project"}, {"formula": "TiP2O7", "space_group": "P2_1/c", "share_of_atoms": 0.381, "formation_energy_eV_per_atom": -2.761, "structure_is_by_analogy": true}, {"formula": "NaPO3", "space_group": "P-1", "share_of_atoms": 0.095, "formation_energy_eV_per_atom": -2.496, "structure_is_from": "the Materials Project"}, {"formula": "P", "share_of_atoms": 0.009}], "energy_above_that_mixture_meV_per_atom": -5}, "notes_on_the_results": {"notes": ["Another state ties with parallel spins, which are shown by convention.", "The lowest orders that were compared lie within 1 meV per magnetic atom of each other, so in this method the crystal would order only below about 10 K, if at all, unless other pairs of spins couple more strongly.", "The crystal's relaxation moved far from the starting structure.", "Through its 5 O, Na shares edges with 1 Ti and 1 P, and corners with 3 Ti and 3 P. Through its 6 O, Ti1 shares corners with 1 Na and 6 P. Through its 6 O, Ti2 shares an edge with 1 Na, and corners with 2 Na and 6 P. Through their 4 O, P1 to P3 each share corners with 1 Na, 3 Ti and 1 P (P–O–P 127 to 129°). Through its 4 O, P4 shares an edge with 1 Na, and corners with 3 Ti and 1 P (P–O–P 127°).", "The magnetic order is undecided, since the lowest states are too close to rank with confidence.", "The gap depends on the order: in r²SCAN+U and on the same k-points, another state, with opposed spins and no net moment, has a gap that is 0.06 eV wider.", "Occupations of the d shells' natural orbitals, out of 1 for each spin, with U = 1.4 eV on Ti: Ti1, 0.28, 0.27, 0.17, 0.15 × 2 in both spins; Ti2, majority 0.99, 0.22, 0.18, 0.11, 0.10 and minority 0.20, 0.17, 0.09, 0.08, 0.05.", "The electrons with a U may settle in several states, and this is the lowest that a search found in this cell.", "The band gap is direct, at the zone-boundary point k = (0, 0.5, 0). Both edges of the gap belong to the majority spin. Here k is in the reciprocal axes of the conventional cell."]}, "run_times": {"relaxation_and_ground_state": ["The learned potential PET-MAD, first guess at the structure, which DFT may not use (21 atoms): 19 s on 4 vCPUs (AMD EPYC).", "r²SCAN+U single point, 19 runs: from 12 s (21 atoms, 72 k-points, light settings) to 2.6 min (42 atoms, 80 k-points, spin-polarised) on 16 vCPUs, summing to 17 min.", "r²SCAN+U single point, 2 runs (21 atoms, 24 k-points, spin-polarised, light settings): 29 to 37 s each on 4 vCPUs (Intel Xeon).", "r²SCAN+U search for the lowest filling of the orbitals, 2 runs (21 atoms, 12 k-points, spin-polarised, light settings): 38 s to 7.6 min each on 4 vCPUs (Intel Xeon).", "r²SCAN+U relaxation, 3 runs (21 atoms): from 37 s (160 k-points, 2 steps) to 4.1 min (160 k-points, spin-polarised, 11 steps) on 16 vCPUs (Intel Xeon), summing to 5.5 min.", "r²SCAN+U single point with band energies, 2 runs (21 atoms, 160 k-points, spin-polarised): 69 s (bands at 24 k-points) and 2.6 min (bands at 272 k-points) on 16 vCPUs (Intel Xeon).", "Together these used 7.7 vCPU-hours."]}}